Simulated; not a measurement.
{"formula": "CuIn3As2Se2", "space_group": "P-4m2", "property": "surface energy and work function", "of": {"face": "(1 0 1)", "terminations": ["As, with In at 0.52 Å and As at 0.94 Å beneath it as cut", "Cu, with Se at 0.41 Å beneath it as cut"]}, "method": {"name": "r²SCAN+rVV10 on a slab", "program": "dft", "known_error": "In our r²SCAN tests, work functions were 0.2 eV too low on average and up to 0.7 (37 faces of 16 crystals), and five elements' mean surface energies within 21% of measurement; compounds' are untested."}, "notes": ["The surface stress is rough: in our test on one face of a metal, it went from 0.8 to 1.9 N/m with the mesh and the thickness.", "The cut breaks 3.8 In–As (2.61 to 2.62 Å), 1.9 Cu–Se (2.43 Å) and 1.9 In–Se (2.63 Å) bonds per nm², for the two new faces together.", "The slab's two sides differ, so its energy and stress are their means, and any pair of numbers is in the order of the terminations.", "The slab is bare and stoichiometric. A learned potential (PET-OMat) chose its cut and starting positions, from which r²SCAN+rVV10 relaxed it, with its middle held. A reconstruction may have been missed, and no other thickness was tried.", "The remaining notes are on the crystal's structure and ground state.", "r²SCAN+rVV10 puts Cu's and Ag's filled d levels too high, so such a compound's gap is typically 0.6 to 1.1 eV too narrow, and can close."], "structure": {"cell": {"a": 4.224, "c": 11.731}, "sites": [["Cu", "1a", 0, 0, 0], ["In", "1d", 0, 0, 0.5], ["In", "2f", 0.5, 0.5, 0.2365], ["As", "2g", 0, 0.5, 0.3678], ["Se", "2g", 0, 0.5, 0.8974]], "relaxed_in": "r²SCAN+rVV10", "starting_structure": "a calculated one from the Materials Project", "slab": {"atoms": 24, "thickness_A": 11.9, "surface_cell": {"a": 4.22, "b": 12.47, "gamma": 90.0}}}, "values": {"mean_surface_energy_J_per_m2": 0.81, "work_function_eV": [5.73, 4.7], "mean_tensile_surface_stress_averaged_over_directions_N_per_m": 0.5, "outer_atoms_move_out_from_slab_middle_A": [{"As": 0.24}, {"Cu": -0.7}]}, "ground_state": {"method": "r²SCAN+rVV10", "program": "dft", "energy_above_hull_meV_per_atom": 8, "magnetic_order": "none"}, "notes_on_the_results": {"notes": ["Another cut of this face gives 0.74 J/m², as the mean of its two sides."]}, "run_times": {"this_property": ["The learned potential PET-OMat, first guess at the structure, which DFT may not use (8 atoms): 9 s on 4 vCPUs (AMD EPYC).", "The learned potential PET-OMat, screening and relaxations of candidate slabs, 3 runs (at most 112 atoms): from 39 s (1 face) to 5.8 min (14 faces) on 16 vCPUs, summing to 7.5 min.", "r²SCAN+rVV10 relaxation in a fixed cell (16 atoms, 49 k-points, cell with vacuum, 4 steps): 37 s on 4 vCPUs (Intel Xeon 6975P-C).", "r²SCAN+rVV10 relaxation in a fixed cell (24 atoms, 36 k-points, cell with vacuum, 6 steps): 2.1 min on 16 vCPUs (AMD EPYC).", "r²SCAN+rVV10 single point, 3 runs: from 51 s (8 atoms, 1,040 k-points) to 2.7 min (16 atoms, 600 k-points) on 4 vCPUs, summing to 5.6 min.", "r²SCAN+rVV10 single point (24 atoms, 65 k-points, cell with vacuum): 70 s on 16 vCPUs (AMD EPYC).", "r²SCAN+rVV10 single point with band energies (16 atoms, 100 k-points, bands at 17 k-points, cell with vacuum): 63 s on 4 vCPUs (AMD EPYC).", "r²SCAN+rVV10 relaxation in a fixed cell, 2 runs (24 atoms, 27 k-points, cell with vacuum, 5 steps): 64 to 69 s each on 16 vCPUs (AMD EPYC).", "r²SCAN+rVV10 single point, 3 runs: from 31 s (8 atoms, 1,105 k-points) to 68 s (24 atoms, 65 k-points, cell with vacuum) on 16 vCPUs (AMD EPYC), summing to 2.7 min.", "Together these used 4.7 vCPU-hours.", "These runs were for 4 cuts of its faces together."]}}